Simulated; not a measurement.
{"formula": "La5PS4", "space_group": "I4/mmm", "property": "plasma frequency and Fermi velocity", "method": {"name": "r²SCAN+rVV10", "program": "The DFT code and BoltzTraP2 26.3.1", "known_error": "In our tests on 28 metals, its plasma frequencies missed the measured ones by 13% in the median and were mostly too high, most of all in the magnets Fe and FeSn, at 1.7 and 2.6 times the measured."}, "notes": ["BoltzTraP2 interpolated the bands from 3927 irreducible k-points. The sums over the Fermi surface are at 300 K, without spin–orbit coupling. The plasma frequency is Drude's, unscreened. All electrons are taken to have one mean free path λ, which isn't calculated. Correlations that make electrons heavier are left out."], "values": {"plasma_frequency_eV": 4.84, "rms_fermi_velocity_1e5_m_per_s": 7.08, "resistivity_times_mean_free_path_1e-16_ohm_m2": 15.4, "lowest_plasma_frequency_eV": 4.41, "highest_plasma_frequency_eV": 5.04, "resistivity_times_mean_free_path_along_best_axis_1e-16_ohm_m2": 14.1, "resistivity_times_mean_free_path_along_worst_axis_1e-16_ohm_m2": 19.1}, "structure": {"cell": {"a": 4.174, "c": 29.51}, "sites": [["La", "2a", 0, 0, 0], ["La", "4e", 0, 0, 0.2007], ["La", "4e", 0, 0, 0.4001], ["P", "2b", 0, 0, 0.5], ["S", "4e", 0, 0, 0.1008], ["S", "4e", 0, 0, 0.3]], "relaxed_in": "r²SCAN+rVV10", "starting_structure": "a calculated one from the Alexandria database"}, "ground_state": {"method": "r²SCAN+rVV10", "program": "dft", "energy_above_hull_meV_per_atom": 10, "magnetic_order": "none"}, "notes_on_the_results": {"notes": ["The plasma frequency is 5.04 eV in the ab plane and 4.41 along c, with a root mean square of 4.84. On their own k-mesh, these sums have 0.46 states per eV and atom at the Fermi level.", "The resistivity times λ is 14.1 × 10⁻¹⁶ Ω m² in the ab plane and 19.1 along c, with a harmonic mean of 15.4."]}, "run_times": {"this_property": ["r²SCAN+rVV10 single point with band energies, 13 runs (10 atoms, 200 k-points): from 9 s (bands at 40 k-points) to 60 s (bands at 1,380 k-points) on 16 vCPUs (AMD EPYC), summing to 6.6 min.", "BoltzTraP2, band interpolation and Boltzmann transport, 5 runs (10 atoms, 7 bands): from 5 s (40 irreducible k-points) to 20 s (1,380 irreducible k-points) on 4 vCPUs (AMD EPYC), summing to 47 s.", "BoltzTraP2, band interpolation and Boltzmann transport (10 atoms, 7 bands, 3,927 irreducible k-points): 69 s on 32 vCPUs (AMD EPYC).", "Together these used 2.4 vCPU-hours."]}}